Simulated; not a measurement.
{"formula": "HfAg2Zn9", "space_group": "R-3m", "property": "optical response and colour of a metal", "method": {"name": "r²SCAN", "program": "dft", "known_error": "In our tests on 21 metals, its reflectance near 633 nm missed the measured one by 4 percentage points in the median, but by 19 to 28 in copper, TiN and AuAl₂, and in an earlier test by 38 in VN."}, "notes": ["The spectrum is that of independent particles, without local fields or spin–orbit coupling. The free electrons' damping isn't calculated, but taken as 0.1 eV. The transitions between bands are smeared by 0.1 eV, and their lifetimes, which would smooth peaks and dips, are left out.", "A reflectance is a flat surface's at normal incidence, and the colour is that of its mirror reflection in daylight. They and ε are means over polarisations. The film is free-standing and has that mean ε, and the sunlight is AM1.5G. The sphere is far smaller than the wavelength, and a value for a range is a mean over photon energy. The dip is the lowest clear local minimum from 390 to 750 nm, and its place is only rough.", "The lowest plasmon is taken as the first energy at which ε₁ rises through zero with an ε₂ under 2, or under 5 if that zero is sharp. The strongest peak of energy loss can lie far higher. Over 8 eV ε₁ often grazes zero, so the plasmon can be many eV wide, and another zero could have counted. Its energy hasn't been tested against measurement."], "structure": {"cell": {"a": 5.076, "c": 24.419}, "sites": [["Hf", "3a", 0, 0, 0], ["Ag", "6c", 0, 0, 0.1389], ["Zn", "3b", 0, 0, 0.5], ["Zn", "6c", 0, 0, 0.3333], ["Zn", "18h", 0.1646, 0.8354, 0.2488]], "relaxed_in": "r²SCAN", "starting_structure": "a calculated one from the Alexandria database"}, "values": {"unscreened_plasma_energy_of_free_electrons_eV": 3.62, "least_unscreened_plasma_energy_over_polarisations_eV": 3.36, "polarisation_of_plasmon_and_onset": "across c", "lowest_plasmon_eV": 12.34, "interband_onset_eV": null, "reflectance_percent": {"450 nm": 59, "550 nm": 58, "633 nm": 58, "650 nm": 58}, "permittivity_at_633_nm": {"ε1": 3.7, "ε2": 26}, "dip_in_reflectance": {"wavelength_nm": 520, "reflectance_percent": 56}, "interband_ε2": {"0.5 eV": 61, "0.75 eV": 36, "1 eV": 31, "1.25 eV": 33, "1.5 eV": 34, "2 eV": 27, "3 eV": 25, "5 eV": 5.6}, "colour_CIELAB": {"L*": 80, "a*": 2, "b*": -1, "C*": 2}, "sunlight_absorbed_by_an_opaque_piece_percent": 39, "daylight_through_a_10_nm_film_percent": 16, "width_of_hyperbolic_range_eV": 0.0, "absorption_of_a_small_sphere_in_water_um2_per_um3": {"400 to 700 nm": 9.9, "700 to 1350 nm": 4.2}, "mean_interband_ε2_from_800_to_2500_nm": 36}, "ground_state": {"method": "r²SCAN", "program": "dft", "energy_above_hull_meV_per_atom": 66, "magnetic_order": "none"}, "notes_on_the_results": {"notes": ["The free electrons' plasma energy is 3.62 eV (3.7 across c and 3.4 along c). The plasmon is given for light polarised across c, where the crystal conducts best. That polarisation's ε₁ first rises through zero at 1.19 eV, but with an ε₂ of 25 that is too damped to count as a plasmon. The lowest zero that is sharp, or has little loss, is the plasmon at 12.34 eV.", "For light polarised across c, the ε₂ of the transitions between bands is already over 1 at 0.3 eV, the lowest energy that is looked at, so no onset is given. A clear window, in which it stays under 1 just above the plasmon, is looked for only where the plasmon lies under 5 eV.", "At 633 nm, by axis, ε is 9.6 + 28i across c and −8.3 + 23i along c. Depending on the polarisation, it reflects 55% across c and 64% along c, a contrast of 9 points.", "The absorption of a small sphere of it in water has no strong, clear peak between 0.5 and 5 eV, but rises to 66 μm² per μm³ by 5 eV. The sphere's plasmon needs ε₁ near −3.5 and a small ε₂.", "From 1.52 eV to 2.34 eV, ε₁ is negative for one polarisation and positive for another, and that is the widest of several such stretches. But to count as hyperbolic it has to be larger in size than ε₂ in both, and no such range is 0.05 eV wide. Within that stretch it comes nearest at 1.92 eV, where ε is 9.4 + 27i across c and −9.5 + 25i along c."]}, "run_times": {"this_property": ["r²SCAN single point with independent-particle optics (12 atoms, 392 k-points, 148 bands, k·p interpolation between the k-points): 2.8 min on 4 vCPUs (Intel Xeon)."]}}